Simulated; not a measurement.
{"series": "Ar in amorphous films", "what_changes": "the film", "about": "These values are gathered from the members' own records, and the series may have further members that aren't given here. A pair of members is compared in the methods that have both. The methods disagree on it if two put it in opposite orders, each by more than any stated margin, and it's otherwise too close to tell if one is within that margin. Signs are counted likewise. A percentage is null where the mean size is within the margin. Agreement between methods doesn't show that they're right.", "quantities": [{"quantity": "the energy of solution at the lowest site, above the free gas, in eV", "methods_and_checks": ["Plane-wave PAW DFT in VASP 6.6.1, at Γ, as medians over up to five periodic amorphous cells of about 100 to 150 atoms, each with one whole, neutral molecule or atom of the gas. The cells were quenched by a learned potential, or built by bond switching with an assumed chemistry, and then relaxed by DFT. A learned potential proposed the sites and paths, with N₂ standing in for O₂ and NO, and r²SCAN+rVV10 converged those that decide. The other methods are single points at its structures, and r²SCAN alone lacks long-range dispersion. There is no zero-point or thermal term. Only the whole gas is followed. One that reacts with a film may be held more tightly, or pass through in another form, which these values leave out. r²SCAN+rVV10's medians, with zero-point energy, were compared with measurements by marks that were set beforehand. For He, Ne, H₂, O₂, Ar and N₂ in plain, melt-quenched amorphous SiO₂ they're 0.07 eV from silica glass's heats of solution on average, and five bind too strongly. That passes the mark of 0.1 eV, but is 64% of their mean size, so it shows little more than that they're small. SiO₂ of ordinary density that was built by bond switching does the same. No other member was checked."], "members": [{"member": "amorphous AlN", "note": "In 5 of 5 cells, r²SCAN+rVV10 gives 2.97, 1.63, 2.20, 3.35 and 2.74. Doubts: the film settled round the gas.", "r²SCAN+rVV10": 2.74, "rev-vdW-DF2": 2.76, "PBE0-D3(BJ)": 2.54, "r²SCAN": 3.03}, {"member": "amorphous Al₂O₃", "note": "In 5 of 5 cells, r²SCAN+rVV10 gives 1.10, 1.72, 0.76, 0.68 and 1.35. Doubts: the film settled round the gas.", "rev-vdW-DF2": 1.19, "r²SCAN": 1.41}, {"member": "amorphous Al₂SiO₅", "note": "In 5 of 5 cells, r²SCAN+rVV10 gives 0.74, 0.12, -0.23, 0.27 and 0.59. Doubts: the film settled round the gas.", "r²SCAN+rVV10": 0.27, "rev-vdW-DF2": 0.4, "PBE0-D3(BJ)": 0.34}, {"member": "amorphous Al₃O₃N", "note": "In 5 of 5 cells, r²SCAN+rVV10 gives 1.94, 1.54, 2.26, 2.23 and 0.97.", "r²SCAN+rVV10": 1.94, "rev-vdW-DF2": 2.07, "PBE0-D3(BJ)": 1.93, "r²SCAN": 2.25}, {"member": "amorphous As₂Se₃", "note": "In 5 of 5 cells, r²SCAN+rVV10 gives -0.06, -0.02, 0.02, -0.16 and -0.17.", "r²SCAN+rVV10": -0.06, "rev-vdW-DF2": -0.03, "PBE0-D3(BJ)": -0.08, "r²SCAN": 0.17}, {"member": "amorphous CaMgSi₂O₆", "note": "In 5 of 5 cells, r²SCAN+rVV10 gives 0.65, 0.73, 0.65, 0.28 and -0.19.", "PBE0-D3(BJ)": 0.67}, {"member": "amorphous Ga₂O₃", "note": "In 5 of 5 cells, r²SCAN+rVV10 gives 0.20, 0.72, 1.44, 0.95 and 0.77."}, {"member": "amorphous GeO₂", "note": "In 5 of 5 cells, r²SCAN+rVV10 gives -0.26, -0.24, -0.22, -0.23 and -0.31.", "r²SCAN+rVV10": -0.24, "r²SCAN": -0.06}, {"member": "amorphous GeSe", "note": "In 5 of 5 cells, r²SCAN+rVV10 gives -0.25, 0.30, -0.19, 0.44 and 0.17.", "r²SCAN+rVV10": 0.17, "PBE0-D3(BJ)": 0.19, "r²SCAN": 0.41}, {"member": "amorphous GeS₂", "note": "In 5 of 5 cells, r²SCAN+rVV10 gives -0.18, -0.19, -0.09, -0.25 and -0.24.", "r²SCAN+rVV10": -0.19, "rev-vdW-DF2": -0.17, "PBE0-D3(BJ)": -0.18, "r²SCAN": 0.0}, {"member": "amorphous HfAl₂O₅", "note": "Doubts: the film settled round the gas.", "r²SCAN+rVV10": 1.44, "rev-vdW-DF2": 1.65, "PBE0-D3(BJ)": 1.51, "r²SCAN": 1.76}, {"member": "amorphous HfO₂", "note": "In 5 of 5 cells, r²SCAN+rVV10 gives 1.58, 2.12, 0.77, 1.58 and 1.42.", "r²SCAN+rVV10": 1.58, "rev-vdW-DF2": 1.72, "PBE0-D3(BJ)": 1.65, "r²SCAN": 1.93}, {"member": "amorphous HfSiO₄", "note": "In 5 of 5 cells, r²SCAN+rVV10 gives 0.03, -0.02, -0.25, -0.32 and -0.35.", "rev-vdW-DF2": -0.17, "PBE0-D3(BJ)": -0.19, "r²SCAN": 0.01}, {"member": "amorphous Hf₂Si₂O₅N₂", "note": "In 5 of 5 cells, r²SCAN+rVV10 gives 0.84, -0.35, 0.33, 0.16 and 0.06. Doubts: a relaxation failed.", "r²SCAN+rVV10": 0.16, "PBE0-D3(BJ)": 0.22, "r²SCAN": 0.46}, {"member": "amorphous InGaZnO₄", "note": "In 5 of 5 cells, r²SCAN+rVV10 gives 1.33, 1.61, 0.49, 1.28 and 1.25.", "r²SCAN+rVV10": 1.28, "rev-vdW-DF2": 1.51, "PBE0-D3(BJ)": 1.41, "r²SCAN": 1.63}, {"member": "amorphous In₂O₃", "note": "In 5 of 5 cells, r²SCAN+rVV10 gives 2.48, 2.49, 2.33, 0.72 and 0.81.", "r²SCAN+rVV10": 2.33, "rev-vdW-DF2": 2.57, "PBE0-D3(BJ)": 2.38, "r²SCAN": 2.67}, {"member": "amorphous LaAlO₃", "note": "In 5 of 5 cells, r²SCAN+rVV10 gives 1.11, 0.84, 0.51, 0.80 and 0.52. Doubts: the film settled round the gas; a relaxation is unfinished."}, {"member": "amorphous La₂Si₂O₇", "note": "In 5 of 5 cells, r²SCAN+rVV10 gives 0.64, 0.37, -0.15, 0.13 and 0.55."}, {"member": "amorphous MgAl₂O₄", "note": "In 5 of 5 cells, r²SCAN+rVV10 gives 1.79, 0.53, 1.97, 1.39 and 0.70.", "r²SCAN+rVV10": 1.39, "rev-vdW-DF2": 1.52, "PBE0-D3(BJ)": 1.39, "r²SCAN": 1.68}, {"member": "amorphous MgSiO₃", "note": "In 5 of 5 cells, r²SCAN+rVV10 gives 0.18, -0.06, 0.69, 0.26 and 0.41.", "rev-vdW-DF2": 0.47}, {"member": "amorphous Na₂Si₂O₅", "note": "In 5 of 5 cells, r²SCAN+rVV10 gives 0.27, 0.06, 0.03, -0.25 and -0.11.", "r²SCAN+rVV10": 0.03, "PBE0-D3(BJ)": 0.09}, {"member": "amorphous Nb₂O₅", "note": "In 5 of 5 cells, r²SCAN+rVV10 gives 0.05, 0.22, 0.07, -0.18 and -0.29.", "r²SCAN+rVV10": 0.05, "rev-vdW-DF2": 0.18, "PBE0-D3(BJ)": 0.13, "r²SCAN": 0.35}, {"member": "amorphous Sc₂O₃", "note": "In 5 of 5 cells, r²SCAN+rVV10 gives 1.94, 2.30, 1.51, 1.11 and 2.10.", "r²SCAN+rVV10": 1.94, "rev-vdW-DF2": 2.13, "PBE0-D3(BJ)": 1.78, "r²SCAN": 2.24}, {"member": "amorphous SiBCN with 8% H", "note": "In 5 of 5 cells, r²SCAN+rVV10 gives -0.29, -0.31, -0.34, -0.16 and -0.30. Doubts: the film settled round the gas.", "r²SCAN+rVV10": -0.3, "rev-vdW-DF2": -0.27, "r²SCAN": -0.05}, {"member": "amorphous SiOCN with 11% H", "note": "In 5 of 5 cells, r²SCAN+rVV10 gives -0.26, -0.28, -0.28, -0.27 and -0.28.", "r²SCAN+rVV10": -0.28, "rev-vdW-DF2": -0.27, "PBE0-D3(BJ)": -0.27, "r²SCAN": -0.09}, {"member": "amorphous SiO₂", "note": "In 5 of 5 cells, r²SCAN+rVV10 gives -0.25, -0.28, -0.29, -0.25 and -0.22.", "rev-vdW-DF2": -0.22, "PBE0-D3(BJ)": -0.22, "r²SCAN": -0.08}, {"member": "amorphous SiO₂ of low density", "note": "In 5 of 5 cells, r²SCAN+rVV10 gives -0.26, -0.23, -0.22, -0.21 and -0.23.", "r²SCAN+rVV10": -0.23, "PBE0-D3(BJ)": -0.22, "r²SCAN": -0.08}, {"member": "amorphous SiO₂ of ordinary density, built by bond switching", "note": "In 5 of 5 cells, r²SCAN+rVV10 gives -0.25, -0.27, -0.18, -0.26 and -0.27.", "rev-vdW-DF2": -0.22, "PBE0-D3(BJ)": -0.23, "r²SCAN": -0.07}, {"member": "amorphous SiO₂ with one OH group to six Si", "note": "In 5 of 5 cells, r²SCAN+rVV10 gives -0.26, -0.30, -0.25, -0.26 and -0.25.", "rev-vdW-DF2": -0.24, "PBE0-D3(BJ)": -0.23, "r²SCAN": -0.07}, {"member": "amorphous SiOₓ with x = 1.5", "note": "In 5 of 5 cells, r²SCAN+rVV10 gives -0.26, -0.26, -0.26, -0.31 and -0.24.", "r²SCAN": -0.05}, {"member": "amorphous SiOₓ with x = 1.75", "note": "In 5 of 5 cells, r²SCAN+rVV10 gives -0.30, -0.28, -0.27, -0.26 and -0.28.", "r²SCAN+rVV10": -0.28, "PBE0-D3(BJ)": -0.24, "r²SCAN": -0.09}, {"member": "amorphous Si₂N₂O", "note": "In 5 of 5 cells, r²SCAN+rVV10 gives 0.11, 0.50, 0.27, 0.84 and -0.32. Doubts: the film settled round the gas.", "r²SCAN+rVV10": 0.27, "rev-vdW-DF2": 0.35, "PBE0-D3(BJ)": 0.28, "r²SCAN": 0.57}, {"member": "amorphous Si₃N₄", "PBE0-D3(BJ)": 1.06, "r²SCAN": 1.45}, {"member": "amorphous Si₄O₅N₂", "note": "In 5 of 5 cells, r²SCAN+rVV10 gives -0.27, -0.03, -0.28, -0.03 and -0.10.", "r²SCAN+rVV10": -0.1, "rev-vdW-DF2": -0.02, "PBE0-D3(BJ)": -0.04}, {"member": "amorphous SnO₂", "note": "In 5 of 5 cells, r²SCAN+rVV10 gives 1.86, 2.14, 1.02, 1.86 and 0.08.", "r²SCAN+rVV10": 1.86, "rev-vdW-DF2": 2.17, "PBE0-D3(BJ)": 1.7, "r²SCAN": 2.18}, {"member": "amorphous Ta₂O₅", "note": "In 5 of 5 cells, r²SCAN+rVV10 gives 0.17, 0.64, 0.23, -0.03 and -0.35.", "r²SCAN+rVV10": 0.17, "r²SCAN": 0.49}, {"member": "amorphous Ta₃N₅", "note": "Doubts: the film settled round the gas.", "r²SCAN+rVV10": 1.4, "rev-vdW-DF2": 1.48, "PBE0-D3(BJ)": 1.3, "r²SCAN": 1.74}, {"member": "amorphous TiO₂", "r²SCAN": 1.36}, {"member": "amorphous TiSi₂O₆", "note": "In 5 of 5 cells, r²SCAN+rVV10 gives -0.27, -0.26, -0.04, -0.28 and -0.28. Doubts: the film settled round the gas.", "r²SCAN+rVV10": -0.27, "rev-vdW-DF2": -0.22, "PBE0-D3(BJ)": -0.23, "r²SCAN": -0.06}, {"member": "amorphous WO₃", "note": "In 3 of 3 cells, r²SCAN+rVV10 gives -0.26, -0.25 and -0.28. Doubts: the film settled round the gas.", "rev-vdW-DF2": -0.22, "PBE0-D3(BJ)": -0.24, "r²SCAN": -0.08}, {"member": "amorphous Y₂O₃", "r²SCAN": 1.37}, {"member": "amorphous Y₂Si₂O₇", "note": "In 5 of 5 cells, r²SCAN+rVV10 gives 0.28, 0.57, 0.70, 0.45 and 0.43.", "r²SCAN": 0.75}, {"member": "amorphous ZnSnO₃", "note": "In 3 of 5 cells, r²SCAN+rVV10 gives 1.44, 1.89 and 1.06. Doubts: a relaxation failed.", "r²SCAN+rVV10": 1.44, "rev-vdW-DF2": 1.65, "PBE0-D3(BJ)": 1.53, "r²SCAN": 1.79}, {"member": "amorphous ZrO₂", "r²SCAN+rVV10": 1.25, "rev-vdW-DF2": 1.35, "PBE0-D3(BJ)": 1.25, "r²SCAN": 1.6}, {"member": "amorphous ZrSiO₄", "note": "In 5 of 5 cells, r²SCAN+rVV10 gives 0.25, -0.12, 0.46, -0.12 and 0.33.", "rev-vdW-DF2": 0.4}, {"member": "amorphous Zr₂Al₂O₇", "r²SCAN+rVV10": 1.29, "rev-vdW-DF2": 1.44, "PBE0-D3(BJ)": 1.32, "r²SCAN": 1.62}, {"member": "amorphous silicon oxycarbide with 9% C and no H", "note": "In 5 of 5 cells, r²SCAN+rVV10 gives -0.29, -0.25, -0.27, -0.27 and -0.27.", "r²SCAN+rVV10": -0.27, "rev-vdW-DF2": -0.27, "r²SCAN": -0.08}, {"member": "amorphous sp²-bonded BN", "note": "In 5 of 5 cells, r²SCAN+rVV10 gives -0.28, 0.06, -0.28, -0.37 and -0.23. Doubts: the film settled round the gas.", "r²SCAN+rVV10": -0.28, "rev-vdW-DF2": -0.24, "PBE0-D3(BJ)": -0.19, "r²SCAN": -0.01}, {"member": "borophosphosilicate glass with three B and two P to 14 Si", "note": "In 5 of 5 cells, r²SCAN+rVV10 gives -0.18, -0.25, -0.26, -0.23 and -0.26.", "rev-vdW-DF2": -0.18, "PBE0-D3(BJ)": -0.18, "r²SCAN": -0.03}, {"member": "borosilicate glass with four B to 15 Si", "note": "In 5 of 5 cells, r²SCAN+rVV10 gives -0.29, -0.25, -0.26, -0.27 and -0.28.", "r²SCAN+rVV10": -0.27, "PBE0-D3(BJ)": -0.24, "r²SCAN": -0.08}, {"member": "densified amorphous SiO₂", "note": "In 5 of 5 cells, r²SCAN+rVV10 gives 0.26, -0.26, 0.03, -0.15 and 0.03.", "r²SCAN+rVV10": 0.03, "rev-vdW-DF2": 0.12, "PBE0-D3(BJ)": 0.13}, {"member": "fluorosilicate glass (SiOF) with 7% F", "note": "In 5 of 5 cells, r²SCAN+rVV10 gives -0.29, -0.26, -0.26, -0.26 and -0.24.", "rev-vdW-DF2": -0.23, "PBE0-D3(BJ)": -0.23, "r²SCAN": -0.08}, {"member": "hydrogenated amorphous carbon (a-C:H) with 36% H", "note": "In 5 of 5 cells, r²SCAN+rVV10 gives -0.05, -0.28, -0.28, 0.24 and -0.33.", "r²SCAN+rVV10": -0.28, "rev-vdW-DF2": -0.24, "r²SCAN": -0.04}, {"member": "hydrogenated amorphous silicon carbide (SiC:H) with 42% H", "note": "In 5 of 5 cells, r²SCAN+rVV10 gives 0.02, 0.35, -0.13, -0.30 and 0.06.", "r²SCAN+rVV10": 0.02, "rev-vdW-DF2": 0.08, "PBE0-D3(BJ)": 0.05}, {"member": "hydrogenated amorphous silicon carbonitride (SiCN:H) with 21% H", "note": "In 5 of 5 cells, r²SCAN+rVV10 gives 0.10, -0.17, -0.30, -0.25 and -0.18.", "r²SCAN+rVV10": -0.18, "rev-vdW-DF2": -0.24, "PBE0-D3(BJ)": -0.16, "r²SCAN": 0.06}, {"member": "hydrogenated amorphous silicon carbonitride (SiCN:H) with 39% H", "note": "In 5 of 5 cells, r²SCAN+rVV10 gives -0.24, -0.24, -0.11, -0.15 and -0.26.", "r²SCAN+rVV10": -0.24, "r²SCAN": -0.04}, {"member": "hydrogenated amorphous silicon nitride (SiN:H) with 20% H", "note": "In 5 of 5 cells, r²SCAN+rVV10 gives 0.22, 0.42, 0.42, -0.32 and -0.30.", "r²SCAN+rVV10": 0.22, "rev-vdW-DF2": 0.3, "PBE0-D3(BJ)": 0.22}, {"member": "hydrogenated amorphous silicon, with 10% H", "note": "In 5 of 5 cells, r²SCAN+rVV10 gives 0.08, 0.57, -0.23, 0.16 and -0.14.", "r²SCAN+rVV10": 0.08, "rev-vdW-DF2": 0.11, "PBE0-D3(BJ)": 0.05, "r²SCAN": 0.3}, {"member": "organosilicate glass (SiCOH) with CH₂ as a quarter of its bridges", "note": "In 5 of 5 cells, r²SCAN+rVV10 gives -0.27, -0.24, -0.22, -0.21 and -0.23.", "r²SCAN+rVV10": -0.23, "rev-vdW-DF2": -0.23, "PBE0-D3(BJ)": -0.23, "r²SCAN": -0.08}, {"member": "organosilicate glass (SiCOH) with one methyl group to each Si", "note": "In 5 of 5 cells, r²SCAN+rVV10 gives -0.22, -0.15, -0.21, -0.18 and -0.18.", "r²SCAN+rVV10": -0.18, "rev-vdW-DF2": -0.16, "PBE0-D3(BJ)": -0.16, "r²SCAN": -0.03}, {"member": "organosilicate glass (SiCOH) with two methyl groups to three Si", "note": "In 5 of 5 cells, r²SCAN+rVV10 gives -0.17, -0.24, -0.22, -0.18 and -0.26.", "r²SCAN+rVV10": -0.22, "rev-vdW-DF2": -0.19, "PBE0-D3(BJ)": -0.18, "r²SCAN": -0.06}, {"member": "phosphosilicate glass with one P to eight Si", "note": "In 5 of 5 cells, r²SCAN+rVV10 gives -0.25, -0.27, -0.30, -0.11 and -0.24.", "r²SCAN": -0.04}, {"member": "porous organosilicate glass (SiCOH) with two methyl groups to three Si", "note": "In 5 of 5 cells, r²SCAN+rVV10 gives -0.19, -0.20, -0.17, -0.18 and -0.20.", "r²SCAN+rVV10": -0.19, "rev-vdW-DF2": -0.19, "PBE0-D3(BJ)": -0.18, "r²SCAN": -0.06}, {"member": "silicon-rich hydrogenated amorphous silicon nitride (SiN:H) with 13% H", "note": "In 5 of 5 cells, r²SCAN+rVV10 gives -0.20, 0.13, -0.09, 0.32 and -0.03.", "r²SCAN+rVV10": -0.03, "rev-vdW-DF2": 0.04, "PBE0-D3(BJ)": -0.02}]}, {"quantity": "the barrier to permeation, which is the highest energy on the lowest endless path minus the free gas's, in eV", "methods_and_checks": ["Plane-wave PAW DFT in VASP 6.6.1, at Γ, as medians over up to five periodic amorphous cells of about 100 to 150 atoms, each with one whole, neutral molecule or atom of the gas. The cells were quenched by a learned potential, or built by bond switching with an assumed chemistry, and then relaxed by DFT. A learned potential proposed the sites and paths, with N₂ standing in for O₂ and NO, and r²SCAN+rVV10 converged those that decide. The other methods are single points at its structures, and r²SCAN alone lacks long-range dispersion. There is no zero-point or thermal term. Only the whole gas is followed. One that reacts with a film may be held more tightly, or pass through in another form, which these values leave out. r²SCAN+rVV10's medians, with zero-point energy, were compared with measurements by marks that were set beforehand. Plain, melt-quenched amorphous SiO₂ passes, against silica glass. For He, Ne, H₂, O₂, Ar and N₂ the barriers to diffusion are off by 0.11 eV (14%) on average, and the permeabilities, at 200 to 1,000 °C, by a factor of 5. With Kr too, the permeabilities' activation energies are off by 0.16 eV (19%). Ar's barriers are too high, and O₂'s and N₂'s too low. SiO₂ of ordinary density that was built by bond switching is too open: its permeabilities are about 30 times too high, and their activation energies just miss their mark of 25%. A looser set of four barriers to diffusion, whose real films may differ from these cells, is off by 44%, and misses its mark of 35%. He's in amorphous ZrSiO₄ is within 1%, and water's is too low by under 10% in SiO₂ and by about a quarter in porous SiCOH, but H₂'s in hydrogenated carbon is six times too high. Against membranes that probably have pores or defects, with no mark, the activation energies of He and H₂ in SiC:H are six to eight times too high, and in the most methylated SiCOH, He's is about 20% too high and CO₂'s a third of the measured one. So a deposited film may pass a gas far more easily than these cells do. No other member was checked."], "members": [{"member": "amorphous AlN", "note": "In 5 of 5 cells, r²SCAN+rVV10 gives 8.13, 6.60, 7.37, 7.47 and 7.13. Doubts: a lower path may have been missed; a cell's value may be too low; the film settled round the gas.", "r²SCAN+rVV10": 7.37, "rev-vdW-DF2": 7.36, "PBE0-D3(BJ)": 7.03, "r²SCAN": 7.6}, {"member": "amorphous Al₂O₃", "note": "In 5 of 5 cells, r²SCAN+rVV10 gives 4.88, 4.69, 5.11, 5.41 and 4.54. Doubts: a lower path may have been missed; the film settled round the gas.", "r²SCAN+rVV10": 4.88, "rev-vdW-DF2": 4.74, "PBE0-D3(BJ)": 4.92, "r²SCAN": 5.22}, {"member": "amorphous Al₂SiO₅", "note": "In 5 of 5 cells, r²SCAN+rVV10 gives 4.07, 3.71, 2.92, 2.71 and 2.53. Doubts: the film settled round the gas.", "r²SCAN+rVV10": 2.92, "rev-vdW-DF2": 3.11, "PBE0-D3(BJ)": 2.89, "r²SCAN": 3.18}, {"member": "amorphous Al₃O₃N", "note": "In 5 of 5 cells, r²SCAN+rVV10 gives 5.37, 4.99, 5.93, 5.60 and 5.53. Doubts: a cell's value may be too low; a lower path may have been missed.", "r²SCAN+rVV10": 5.53, "rev-vdW-DF2": 5.48, "PBE0-D3(BJ)": 5.45, "r²SCAN": 5.88}, {"member": "amorphous As₂Se₃", "note": "Doubts: a lower path may have been missed.", "r²SCAN": 1.22}, {"member": "amorphous CaMgSi₂O₆", "note": "In 5 of 5 cells, r²SCAN+rVV10 gives 3.38, 3.46, 2.06, 2.20 and 2.41. Doubts: a lower path may have been missed.", "r²SCAN+rVV10": 2.41, "rev-vdW-DF2": 2.45, "PBE0-D3(BJ)": 2.44, "r²SCAN": 2.66}, {"member": "amorphous Ga₂O₃", "note": "In 5 of 5 cells, r²SCAN+rVV10 gives 4.70, 3.99, 4.06, 5.06 and 3.99. Doubts: a lower path may have been missed; a cell's value may be too low; a relaxation failed.", "r²SCAN+rVV10": 4.06, "rev-vdW-DF2": 4.16, "PBE0-D3(BJ)": 4.23, "r²SCAN": 4.39}, {"member": "amorphous GeO₂", "note": "In 5 of 5 cells, r²SCAN+rVV10 gives 0.94, 0.55, 1.52, 0.74 and 1.61.", "rev-vdW-DF2": 1.06, "r²SCAN": 1.18}, {"member": "amorphous GeSe", "r²SCAN+rVV10": 1.53, "rev-vdW-DF2": 1.42, "PBE0-D3(BJ)": 1.5, "r²SCAN": 1.77}, {"member": "amorphous GeS₂", "note": "In 5 of 5 cells, r²SCAN+rVV10 gives 0.70, 0.62, 0.56, 0.33 and 0.54. Doubts: a relaxation failed; a cell's highest top wasn't reached; a cell's value is only a lower bound."}, {"member": "amorphous HfAl₂O₅", "note": "In 5 of 5 cells, r²SCAN+rVV10 gives 4.70, 5.24, 5.52, 5.25 and 4.91. Doubts: the film settled round the gas; a lower path may have been missed; a cell's value may be too low.", "r²SCAN+rVV10": 5.24, "rev-vdW-DF2": 5.33, "PBE0-D3(BJ)": 5.16, "r²SCAN": 5.54}, {"member": "amorphous HfO₂", "note": "In 5 of 5 cells, r²SCAN+rVV10 gives 6.86, 5.35, 5.17, 5.18 and 4.18. Doubts: a lower path may have been missed.", "r²SCAN+rVV10": 5.18, "rev-vdW-DF2": 5.27, "PBE0-D3(BJ)": 5.35, "r²SCAN": 5.54}, {"member": "amorphous HfSiO₄", "note": "In 5 of 5 cells, r²SCAN+rVV10 gives 2.02, 2.22, 2.15, 1.35 and 1.42.", "r²SCAN+rVV10": 2.02, "rev-vdW-DF2": 2.17, "PBE0-D3(BJ)": 2.11, "r²SCAN": 2.33}, {"member": "amorphous Hf₂Si₂O₅N₂", "note": "In 5 of 5 cells, r²SCAN+rVV10 gives 4.38, 4.53, 3.06, 3.38 and 2.96. Doubts: a relaxation failed.", "r²SCAN+rVV10": 3.38, "rev-vdW-DF2": 3.37, "PBE0-D3(BJ)": 3.51, "r²SCAN": 3.7}, {"member": "amorphous InGaZnO₄", "note": "In 5 of 5 cells, r²SCAN+rVV10 gives 3.67, 4.35, 4.41, 4.00 and 4.10. Doubts: a lower path may have been missed; a cell's value is only a lower bound; a relaxation failed; a cell's highest top wasn't reached; a cell's value may be too low.", "r²SCAN+rVV10": 4.1, "rev-vdW-DF2": 4.26, "PBE0-D3(BJ)": 4.24, "r²SCAN": 4.44}, {"member": "amorphous In₂O₃", "note": "In 5 of 5 cells, r²SCAN+rVV10 gives 5.30, 4.85, 4.65, 4.75 and 3.88. Doubts: a relaxation failed; a cell's highest top wasn't reached; a cell's value may be too low; a lower path may have been missed.", "r²SCAN+rVV10": 4.75, "rev-vdW-DF2": 4.84, "PBE0-D3(BJ)": 4.86, "r²SCAN": 5.09}, {"member": "amorphous LaAlO₃", "note": "In 5 of 5 cells, r²SCAN+rVV10 gives 3.69, 2.92, 3.28, 2.62 and 3.59. Doubts: a cell's value may be too low; the film settled round the gas; a relaxation is unfinished.", "r²SCAN+rVV10": 3.28, "rev-vdW-DF2": 3.21, "PBE0-D3(BJ)": 3.37, "r²SCAN": 3.61}, {"member": "amorphous La₂Si₂O₇", "note": "In 5 of 5 cells, r²SCAN+rVV10 gives 2.61, 2.82, 2.73, 3.16 and 2.38. Doubts: a relaxation failed; a cell's value may be too low.", "r²SCAN+rVV10": 2.73, "rev-vdW-DF2": 2.77, "PBE0-D3(BJ)": 2.86, "r²SCAN": 3.04}, {"member": "amorphous MgAl₂O₄", "note": "In 5 of 5 cells, r²SCAN+rVV10 gives 5.38, 4.39, 4.88, 4.15 and 4.10. Doubts: a lower path may have been missed.", "r²SCAN+rVV10": 4.39, "rev-vdW-DF2": 4.44, "PBE0-D3(BJ)": 4.42, "r²SCAN": 4.72}, {"member": "amorphous MgSiO₃", "note": "In 5 of 5 cells, r²SCAN+rVV10 gives 3.82, 2.74, 3.40, 3.89 and 3.11. Doubts: a lower path may have been missed; a cell's value may be too low.", "r²SCAN+rVV10": 3.4, "rev-vdW-DF2": 3.56, "PBE0-D3(BJ)": 3.38, "r²SCAN": 3.67}, {"member": "amorphous Na₂Si₂O₅", "note": "In 5 of 5 cells, r²SCAN+rVV10 gives 1.65, 1.44, 1.61, 1.65 and 1.75.", "r²SCAN+rVV10": 1.65, "rev-vdW-DF2": 1.85, "PBE0-D3(BJ)": 1.67, "r²SCAN": 1.89}, {"member": "amorphous Nb₂O₅", "note": "In 5 of 5 cells, r²SCAN+rVV10 gives 2.82, 2.38, 1.81, 2.29 and 0.87.", "r²SCAN+rVV10": 2.29, "rev-vdW-DF2": 2.3, "PBE0-D3(BJ)": 2.32, "r²SCAN": 2.58}, {"member": "amorphous Sc₂O₃", "note": "In 5 of 5 cells, r²SCAN+rVV10 gives 5.23, 4.84, 5.05, 4.33 and 4.59. Doubts: a lower path may have been missed; a relaxation failed.", "r²SCAN+rVV10": 4.84, "rev-vdW-DF2": 4.87, "PBE0-D3(BJ)": 4.85, "r²SCAN": 5.15}, {"member": "amorphous SiBCN with 8% H", "note": "In 5 of 5 cells, r²SCAN+rVV10 gives 1.52, 0.67, 2.39, 4.29 and 1.41. Doubts: the film settled round the gas.", "r²SCAN+rVV10": 1.52, "rev-vdW-DF2": 1.64, "PBE0-D3(BJ)": 1.45, "r²SCAN": 1.76}, {"member": "amorphous SiOCN with 11% H", "rev-vdW-DF2": 1.18}, {"member": "amorphous SiO₂", "rev-vdW-DF2": 1.24, "r²SCAN": 1.38}, {"member": "amorphous SiO₂ of low density", "note": "In 5 of 5 cells, r²SCAN+rVV10 gives 0.01, -0.06, 0.08, 0.65 and -0.02.", "r²SCAN+rVV10": 0.01, "rev-vdW-DF2": 0.1, "PBE0-D3(BJ)": 0.04, "r²SCAN": 0.19}, {"member": "amorphous SiO₂ of ordinary density, built by bond switching"}, {"member": "amorphous SiO₂ with one OH group to six Si", "note": "In 5 of 5 cells, r²SCAN+rVV10 gives 1.79, 0.39, 1.37, 0.89 and 0.91.", "PBE0-D3(BJ)": 1.02}, {"member": "amorphous SiOₓ with x = 1.5", "rev-vdW-DF2": 1.31, "PBE0-D3(BJ)": 1.4, "r²SCAN": 1.51}, {"member": "amorphous SiOₓ with x = 1.75", "rev-vdW-DF2": 1.19, "PBE0-D3(BJ)": 1.28, "r²SCAN": 1.39}, {"member": "amorphous Si₂N₂O", "note": "In 5 of 5 cells, r²SCAN+rVV10 gives 5.56, 4.83, 6.14, 4.57 and 3.77. Doubts: the film settled round the gas.", "r²SCAN+rVV10": 4.83, "rev-vdW-DF2": 4.67, "PBE0-D3(BJ)": 4.76, "r²SCAN": 5.13}, {"member": "amorphous Si₃N₄", "note": "In 5 of 5 cells, r²SCAN+rVV10 gives 6.76, 8.30, 7.23, 7.15 and 8.32. Doubts: a lower path may have been missed; the film settled round the gas.", "r²SCAN+rVV10": 7.23, "rev-vdW-DF2": 6.99, "PBE0-D3(BJ)": 7.0, "r²SCAN": 7.55}, {"member": "amorphous Si₄O₅N₂", "note": "In 5 of 5 cells, r²SCAN+rVV10 gives 2.15, 2.52, 1.71, 2.98 and 1.35.", "r²SCAN+rVV10": 2.15, "rev-vdW-DF2": 2.15, "PBE0-D3(BJ)": 2.24, "r²SCAN": 2.42}, {"member": "amorphous SnO₂", "note": "In 5 of 5 cells, r²SCAN+rVV10 gives 5.08, 5.36, 3.97, 4.96 and 4.37. Doubts: a lower path may have been missed; a relaxation failed.", "r²SCAN+rVV10": 4.96, "rev-vdW-DF2": 4.7, "PBE0-D3(BJ)": 5.11, "r²SCAN": 5.33}, {"member": "amorphous Ta₂O₅", "note": "In 5 of 5 cells, r²SCAN+rVV10 gives 3.25, 3.78, 2.93, 1.49 and 3.54. Doubts: a cell's value may be too low.", "r²SCAN+rVV10": 3.25, "rev-vdW-DF2": 3.38, "PBE0-D3(BJ)": 3.33, "r²SCAN": 3.56}, {"member": "amorphous Ta₃N₅", "note": "In 5 of 5 cells, r²SCAN+rVV10 gives 6.64, 6.58, 5.61, 5.70 and 4.80. Doubts: a lower path may have been missed; a relaxation failed; a cell's highest top wasn't reached; the film settled round the gas.", "r²SCAN+rVV10": 5.7, "rev-vdW-DF2": 5.54, "PBE0-D3(BJ)": 5.53, "r²SCAN": 6.05}, {"member": "amorphous TiO₂", "note": "In 5 of 5 cells, r²SCAN+rVV10 gives 4.33, 3.62, 4.00, 4.32 and 3.88. Doubts: a lower path may have been missed; a cell's value is only a lower bound; a relaxation failed.", "r²SCAN+rVV10": 4.0, "rev-vdW-DF2": 4.09, "PBE0-D3(BJ)": 4.08, "r²SCAN": 4.34}, {"member": "amorphous TiSi₂O₆", "note": "Doubts: the film settled round the gas.", "r²SCAN+rVV10": 1.3, "rev-vdW-DF2": 1.41, "PBE0-D3(BJ)": 1.43, "r²SCAN": 1.56}, {"member": "amorphous WO₃", "note": "In 3 of 3 cells, r²SCAN+rVV10 gives -0.09, -0.11 and -0.12. Doubts: a cell's value may be too low; the film settled round the gas; a lower path may have been missed.", "r²SCAN+rVV10": -0.11, "rev-vdW-DF2": -0.07, "PBE0-D3(BJ)": -0.09, "r²SCAN": 0.04}, {"member": "amorphous Y₂O₃", "note": "In 5 of 5 cells, r²SCAN+rVV10 gives 4.09, 4.00, 3.67, 3.02 and 3.88. Doubts: a lower path may have been missed; a cell's highest top wasn't reached; a cell's value may be too low; a relaxation failed.", "r²SCAN+rVV10": 3.88, "rev-vdW-DF2": 3.9, "PBE0-D3(BJ)": 3.8, "r²SCAN": 4.15}, {"member": "amorphous Y₂Si₂O₇", "note": "In 5 of 5 cells, r²SCAN+rVV10 gives 3.99, 3.75, 3.86, 3.06 and 2.97. Doubts: a cell's value may be too low; a lower path may have been missed.", "r²SCAN+rVV10": 3.75, "rev-vdW-DF2": 3.7, "PBE0-D3(BJ)": 3.84, "r²SCAN": 4.06}, {"member": "amorphous ZnSnO₃", "note": "In 3 of 5 cells, r²SCAN+rVV10 gives 4.21, 4.09 and 3.60. Doubts: a relaxation failed; a cell's value may be too low; a lower path may have been missed.", "r²SCAN+rVV10": 4.09, "rev-vdW-DF2": 4.22, "PBE0-D3(BJ)": 4.28, "r²SCAN": 4.44}, {"member": "amorphous ZrO₂", "note": "In 5 of 5 cells, r²SCAN+rVV10 gives 5.48, 5.13, 5.27, 5.87 and 5.18. Doubts: a lower path may have been missed; a relaxation failed; a cell's highest top wasn't reached.", "r²SCAN+rVV10": 5.27, "rev-vdW-DF2": 5.22, "PBE0-D3(BJ)": 5.31, "r²SCAN": 5.6}, {"member": "amorphous ZrSiO₄", "note": "In 5 of 5 cells, r²SCAN+rVV10 gives 2.58, 2.96, 3.90, 2.14 and 1.66.", "r²SCAN+rVV10": 2.58, "rev-vdW-DF2": 2.7, "PBE0-D3(BJ)": 2.47, "r²SCAN": 2.86}, {"member": "amorphous Zr₂Al₂O₇", "note": "In 5 of 5 cells, r²SCAN+rVV10 gives 5.69, 6.93, 5.25, 5.23 and 5.54. Doubts: a lower path may have been missed; a cell's value may be too low.", "r²SCAN+rVV10": 5.54, "rev-vdW-DF2": 5.59, "PBE0-D3(BJ)": 5.4, "r²SCAN": 5.85}, {"member": "amorphous silicon oxycarbide with 9% C and no H"}, {"member": "amorphous sp²-bonded BN", "note": "In 5 of 5 cells, r²SCAN+rVV10 gives 4.34, 2.00, 3.42, 4.38 and 1.52. Doubts: the film settled round the gas; a cell's value may be too low.", "r²SCAN+rVV10": 3.42, "rev-vdW-DF2": 3.35, "PBE0-D3(BJ)": 3.27, "r²SCAN": 3.7}, {"member": "borophosphosilicate glass with three B and two P to 14 Si", "r²SCAN": 1.22}, {"member": "borosilicate glass with four B to 15 Si"}, {"member": "densified amorphous SiO₂", "note": "In 5 of 5 cells, r²SCAN+rVV10 gives 3.03, 1.56, 2.20, 2.02 and 2.33.", "r²SCAN+rVV10": 2.2, "rev-vdW-DF2": 2.29, "PBE0-D3(BJ)": 2.29, "r²SCAN": 2.48}, {"member": "fluorosilicate glass (SiOF) with 7% F", "note": "In 5 of 5 cells, r²SCAN+rVV10 gives 0.80, 0.64, 0.94, 0.45 and 0.28.", "PBE0-D3(BJ)": 0.76}, {"member": "hydrogenated amorphous carbon (a-C:H) with 36% H", "note": "In 5 of 5 cells, r²SCAN+rVV10 gives 2.32, 1.59, 3.02, 2.07 and 1.72.", "r²SCAN+rVV10": 2.07, "rev-vdW-DF2": 2.11, "PBE0-D3(BJ)": 2.07, "r²SCAN": 2.33}, {"member": "hydrogenated amorphous silicon carbide (SiC:H) with 42% H", "note": "In 5 of 5 cells, r²SCAN+rVV10 gives 2.52, 2.39, 1.20, 2.21 and 1.36.", "r²SCAN+rVV10": 2.21, "rev-vdW-DF2": 2.24, "PBE0-D3(BJ)": 2.12, "r²SCAN": 2.44}, {"member": "hydrogenated amorphous silicon carbonitride (SiCN:H) with 21% H", "note": "In 5 of 5 cells, r²SCAN+rVV10 gives 2.67, 4.81, 1.99, 4.32 and 0.82.", "r²SCAN+rVV10": 2.67, "rev-vdW-DF2": 2.79, "PBE0-D3(BJ)": 2.52, "r²SCAN": 2.91}, {"member": "hydrogenated amorphous silicon carbonitride (SiCN:H) with 39% H", "note": "In 5 of 5 cells, r²SCAN+rVV10 gives 0.20, 0.63, 0.60, 0.60 and 1.73."}, {"member": "hydrogenated amorphous silicon nitride (SiN:H) with 20% H", "note": "In 5 of 5 cells, r²SCAN+rVV10 gives 2.63, 5.23, 3.18, 4.06 and 1.58.", "r²SCAN+rVV10": 3.18, "rev-vdW-DF2": 3.11, "PBE0-D3(BJ)": 3.06, "r²SCAN": 3.48}, {"member": "hydrogenated amorphous silicon, with 10% H", "note": "In 5 of 5 cells, r²SCAN+rVV10 gives 5.26, 3.01, 4.20, 1.99 and 4.48.", "r²SCAN+rVV10": 4.2, "rev-vdW-DF2": 3.82, "PBE0-D3(BJ)": 3.88, "r²SCAN": 4.42}, {"member": "organosilicate glass (SiCOH) with CH₂ as a quarter of its bridges"}, {"member": "organosilicate glass (SiCOH) with one methyl group to each Si", "note": "In 5 of 5 cells, r²SCAN+rVV10 gives 0.26, 0.44, 0.21, 0.14 and 0.25. Doubts: a lower path may have been missed; a cell's value may be too low.", "rev-vdW-DF2": 0.34}, {"member": "organosilicate glass (SiCOH) with two methyl groups to three Si", "note": "In 5 of 5 cells, r²SCAN+rVV10 gives 0.63, 0.09, 0.15, 0.01 and 0.29. Doubts: a relaxation failed.", "PBE0-D3(BJ)": 0.19, "r²SCAN": 0.34}, {"member": "phosphosilicate glass with one P to eight Si"}, {"member": "porous organosilicate glass (SiCOH) with two methyl groups to three Si", "note": "In 5 of 5 cells, r²SCAN+rVV10 gives -0.11, -0.10, -0.09, -0.10 and -0.12.", "r²SCAN+rVV10": -0.1, "rev-vdW-DF2": -0.09, "PBE0-D3(BJ)": -0.1, "r²SCAN": -0.02}, {"member": "silicon-rich hydrogenated amorphous silicon nitride (SiN:H) with 13% H", "note": "In 5 of 5 cells, r²SCAN+rVV10 gives 7.44, 5.78, 4.96, 5.41 and 3.33.", "r²SCAN+rVV10": 5.41, "rev-vdW-DF2": 5.31, "PBE0-D3(BJ)": 5.18, "r²SCAN": 5.67}]}, {"quantity": "the barrier to diffusion, which is the highest energy on the lowest endless path minus the lowest site's, in eV", "methods_and_checks": ["Plane-wave PAW DFT in VASP 6.6.1, at Γ, as medians over up to five periodic amorphous cells of about 100 to 150 atoms, each with one whole, neutral molecule or atom of the gas. The cells were quenched by a learned potential, or built by bond switching with an assumed chemistry, and then relaxed by DFT. A learned potential proposed the sites and paths, with N₂ standing in for O₂ and NO, and r²SCAN+rVV10 converged those that decide. The other methods are single points at its structures, and r²SCAN alone lacks long-range dispersion. There is no zero-point or thermal term. Only the whole gas is followed. One that reacts with a film may be held more tightly, or pass through in another form, which these values leave out. r²SCAN+rVV10's medians, with zero-point energy, were compared with measurements by marks that were set beforehand. Plain, melt-quenched amorphous SiO₂ passes, against silica glass. For He, Ne, H₂, O₂, Ar and N₂ the barriers to diffusion are off by 0.11 eV (14%) on average, and the permeabilities, at 200 to 1,000 °C, by a factor of 5. With Kr too, the permeabilities' activation energies are off by 0.16 eV (19%). Ar's barriers are too high, and O₂'s and N₂'s too low. SiO₂ of ordinary density that was built by bond switching is too open: its permeabilities are about 30 times too high, and their activation energies just miss their mark of 25%. A looser set of four barriers to diffusion, whose real films may differ from these cells, is off by 44%, and misses its mark of 35%. He's in amorphous ZrSiO₄ is within 1%, and water's is too low by under 10% in SiO₂ and by about a quarter in porous SiCOH, but H₂'s in hydrogenated carbon is six times too high. Against membranes that probably have pores or defects, with no mark, the activation energies of He and H₂ in SiC:H are six to eight times too high, and in the most methylated SiCOH, He's is about 20% too high and CO₂'s a third of the measured one. So a deposited film may pass a gas far more easily than these cells do. No other member was checked."], "members": [{"member": "amorphous AlN", "note": "In 5 of 5 cells, r²SCAN+rVV10 gives 5.16, 4.97, 5.17, 4.12 and 4.39. Doubts: a lower path may have been missed; a cell's value may be too low; the film settled round the gas.", "r²SCAN+rVV10": 4.97, "rev-vdW-DF2": 4.84, "PBE0-D3(BJ)": 4.87, "r²SCAN": 4.94}, {"member": "amorphous Al₂O₃", "note": "In 5 of 5 cells, r²SCAN+rVV10 gives 3.79, 2.97, 4.35, 4.73 and 3.19. Doubts: a lower path may have been missed; the film settled round the gas.", "r²SCAN+rVV10": 3.79, "rev-vdW-DF2": 3.49, "PBE0-D3(BJ)": 3.79, "r²SCAN": 3.81}, {"member": "amorphous Al₂SiO₅", "note": "In 5 of 5 cells, r²SCAN+rVV10 gives 3.33, 3.59, 3.15, 2.44 and 1.95. Doubts: the film settled round the gas.", "r²SCAN+rVV10": 3.15, "rev-vdW-DF2": 3.26, "PBE0-D3(BJ)": 3.06, "r²SCAN": 3.16}, {"member": "amorphous Al₃O₃N", "note": "In 5 of 5 cells, r²SCAN+rVV10 gives 3.43, 3.45, 3.67, 3.37 and 4.56. Doubts: a cell's value may be too low; a lower path may have been missed.", "r²SCAN+rVV10": 3.45, "rev-vdW-DF2": 3.41, "PBE0-D3(BJ)": 3.39, "r²SCAN": 3.45}, {"member": "amorphous As₂Se₃", "note": "Doubts: a lower path may have been missed."}, {"member": "amorphous CaMgSi₂O₆", "note": "In 5 of 5 cells, r²SCAN+rVV10 gives 2.73, 2.73, 1.41, 1.91 and 2.60. Doubts: a lower path may have been missed.", "r²SCAN+rVV10": 2.6, "rev-vdW-DF2": 2.52, "PBE0-D3(BJ)": 2.57, "r²SCAN": 2.61}, {"member": "amorphous Ga₂O₃", "note": "In 5 of 5 cells, r²SCAN+rVV10 gives 4.50, 3.27, 2.62, 4.10 and 3.22. Doubts: a lower path may have been missed; a cell's value may be too low; a relaxation failed.", "r²SCAN+rVV10": 3.27, "rev-vdW-DF2": 3.34, "PBE0-D3(BJ)": 3.35, "r²SCAN": 3.28}, {"member": "amorphous GeO₂", "note": "In 5 of 5 cells, r²SCAN+rVV10 gives 1.20, 0.79, 1.73, 0.97 and 1.91.", "rev-vdW-DF2": 1.28, "PBE0-D3(BJ)": 1.3}, {"member": "amorphous GeSe", "r²SCAN+rVV10": 1.5, "rev-vdW-DF2": 1.28, "PBE0-D3(BJ)": 1.48, "r²SCAN": 1.52}, {"member": "amorphous GeS₂", "note": "In 5 of 5 cells, r²SCAN+rVV10 gives 0.88, 0.81, 0.65, 0.58 and 0.78. Doubts: a relaxation failed; a cell's highest top wasn't reached; a cell's value is only a lower bound.", "rev-vdW-DF2": 0.76}, {"member": "amorphous HfAl₂O₅", "note": "In 5 of 5 cells, r²SCAN+rVV10 gives 2.80, 3.79, 3.69, 4.10 and 3.84. Doubts: the film settled round the gas; a lower path may have been missed; a cell's value may be too low.", "r²SCAN+rVV10": 3.79, "rev-vdW-DF2": 3.71, "PBE0-D3(BJ)": 3.64, "r²SCAN": 3.78}, {"member": "amorphous HfO₂", "note": "In 5 of 5 cells, r²SCAN+rVV10 gives 5.28, 3.22, 4.39, 3.60 and 2.76. Doubts: a lower path may have been missed.", "r²SCAN+rVV10": 3.6, "rev-vdW-DF2": 3.53, "PBE0-D3(BJ)": 3.51, "r²SCAN": 3.58}, {"member": "amorphous HfSiO₄", "note": "In 5 of 5 cells, r²SCAN+rVV10 gives 2.00, 2.25, 2.41, 1.67 and 1.76.", "r²SCAN+rVV10": 2.0, "rev-vdW-DF2": 2.04, "PBE0-D3(BJ)": 2.02, "r²SCAN": 2.04}, {"member": "amorphous Hf₂Si₂O₅N₂", "note": "In 5 of 5 cells, r²SCAN+rVV10 gives 3.54, 4.88, 2.73, 3.22 and 2.89. Doubts: a relaxation failed.", "r²SCAN+rVV10": 3.22, "rev-vdW-DF2": 3.06, "PBE0-D3(BJ)": 3.29, "r²SCAN": 3.24}, {"member": "amorphous InGaZnO₄", "note": "In 5 of 5 cells, r²SCAN+rVV10 gives 2.34, 2.74, 3.92, 2.71 and 2.86. Doubts: a lower path may have been missed; a cell's value is only a lower bound; a relaxation failed; a cell's highest top wasn't reached; a cell's value may be too low.", "r²SCAN+rVV10": 2.74, "rev-vdW-DF2": 2.59, "PBE0-D3(BJ)": 2.85, "r²SCAN": 2.77}, {"member": "amorphous In₂O₃", "note": "In 5 of 5 cells, r²SCAN+rVV10 gives 2.82, 2.37, 2.32, 4.03 and 3.07. Doubts: a relaxation failed; a cell's highest top wasn't reached; a cell's value may be too low; a lower path may have been missed.", "r²SCAN+rVV10": 2.82, "rev-vdW-DF2": 2.62, "PBE0-D3(BJ)": 2.86, "r²SCAN": 2.83}, {"member": "amorphous LaAlO₃", "note": "In 5 of 5 cells, r²SCAN+rVV10 gives 2.58, 2.08, 2.77, 1.82 and 3.07. Doubts: a cell's value may be too low; the film settled round the gas; a relaxation is unfinished.", "r²SCAN+rVV10": 2.58, "rev-vdW-DF2": 2.54, "PBE0-D3(BJ)": 2.44, "r²SCAN": 2.55}, {"member": "amorphous La₂Si₂O₇", "note": "In 5 of 5 cells, r²SCAN+rVV10 gives 1.97, 2.45, 2.88, 3.03 and 1.84. Doubts: a relaxation failed; a cell's value may be too low.", "r²SCAN+rVV10": 2.45, "rev-vdW-DF2": 2.41, "PBE0-D3(BJ)": 2.32, "r²SCAN": 2.42}, {"member": "amorphous MgAl₂O₄", "note": "In 5 of 5 cells, r²SCAN+rVV10 gives 3.59, 3.86, 2.91, 2.76 and 3.40. Doubts: a lower path may have been missed.", "r²SCAN+rVV10": 3.4, "rev-vdW-DF2": 3.29, "PBE0-D3(BJ)": 3.36, "r²SCAN": 3.4}, {"member": "amorphous MgSiO₃", "note": "In 5 of 5 cells, r²SCAN+rVV10 gives 3.64, 2.80, 2.71, 3.64 and 2.69. Doubts: a lower path may have been missed; a cell's value may be too low.", "r²SCAN+rVV10": 2.8, "rev-vdW-DF2": 2.84, "PBE0-D3(BJ)": 2.75, "r²SCAN": 2.8}, {"member": "amorphous Na₂Si₂O₅", "note": "In 5 of 5 cells, r²SCAN+rVV10 gives 1.38, 1.38, 1.58, 1.90 and 1.86.", "r²SCAN+rVV10": 1.58, "rev-vdW-DF2": 1.53, "PBE0-D3(BJ)": 1.58, "r²SCAN": 1.59}, {"member": "amorphous Nb₂O₅", "r²SCAN+rVV10": 2.17, "rev-vdW-DF2": 2.19, "PBE0-D3(BJ)": 1.97, "r²SCAN": 2.15}, {"member": "amorphous Sc₂O₃", "note": "In 5 of 5 cells, r²SCAN+rVV10 gives 3.29, 2.55, 3.54, 3.21 and 2.49. Doubts: a lower path may have been missed; a relaxation failed.", "r²SCAN+rVV10": 3.21, "rev-vdW-DF2": 3.13, "PBE0-D3(BJ)": 3.18, "r²SCAN": 3.19}, {"member": "amorphous SiBCN with 8% H", "note": "In 5 of 5 cells, r²SCAN+rVV10 gives 1.81, 0.98, 2.73, 4.45 and 1.71. Doubts: the film settled round the gas.", "r²SCAN+rVV10": 1.81, "rev-vdW-DF2": 1.9, "PBE0-D3(BJ)": 1.69, "r²SCAN": 1.78}, {"member": "amorphous SiOCN with 11% H", "note": "In 5 of 5 cells, r²SCAN+rVV10 gives 0.74, 1.33, 1.48, 0.55 and 2.91.", "r²SCAN+rVV10": 1.33, "rev-vdW-DF2": 1.45, "r²SCAN": 1.35}, {"member": "amorphous SiO₂", "r²SCAN+rVV10": 1.37, "rev-vdW-DF2": 1.39, "PBE0-D3(BJ)": 1.39, "r²SCAN": 1.4}, {"member": "amorphous SiO₂ of low density", "note": "In 5 of 5 cells, r²SCAN+rVV10 gives 0.27, 0.17, 0.30, 0.86 and 0.21.", "r²SCAN+rVV10": 0.27, "rev-vdW-DF2": 0.35, "PBE0-D3(BJ)": 0.3}, {"member": "amorphous SiO₂ of ordinary density, built by bond switching"}, {"member": "amorphous SiO₂ with one OH group to six Si", "rev-vdW-DF2": 1.24}, {"member": "amorphous SiOₓ with x = 1.5", "note": "In 5 of 5 cells, r²SCAN+rVV10 gives 1.88, 1.52, 1.40, 2.42 and 0.52.", "r²SCAN+rVV10": 1.52, "rev-vdW-DF2": 1.5, "PBE0-D3(BJ)": 1.58, "r²SCAN": 1.55}, {"member": "amorphous SiOₓ with x = 1.75", "note": "In 5 of 5 cells, r²SCAN+rVV10 gives 1.70, 0.74, 1.78, 0.89 and 1.43.", "r²SCAN+rVV10": 1.43, "rev-vdW-DF2": 1.47, "PBE0-D3(BJ)": 1.54, "r²SCAN": 1.48}, {"member": "amorphous Si₂N₂O", "note": "In 5 of 5 cells, r²SCAN+rVV10 gives 5.46, 4.34, 5.87, 3.73 and 4.09. Doubts: the film settled round the gas.", "r²SCAN+rVV10": 4.34, "rev-vdW-DF2": 4.06, "PBE0-D3(BJ)": 4.22, "r²SCAN": 4.33}, {"member": "amorphous Si₃N₄", "note": "In 5 of 5 cells, r²SCAN+rVV10 gives 5.83, 5.93, 6.11, 6.19 and 6.90. Doubts: a lower path may have been missed; the film settled round the gas.", "r²SCAN+rVV10": 6.11, "rev-vdW-DF2": 5.76, "PBE0-D3(BJ)": 5.95, "r²SCAN": 6.1}, {"member": "amorphous Si₄O₅N₂", "note": "In 5 of 5 cells, r²SCAN+rVV10 gives 2.42, 2.55, 1.99, 3.01 and 1.45.", "r²SCAN+rVV10": 2.42, "rev-vdW-DF2": 2.38, "PBE0-D3(BJ)": 2.48, "r²SCAN": 2.47}, {"member": "amorphous SnO₂", "note": "In 5 of 5 cells, r²SCAN+rVV10 gives 3.22, 3.22, 2.95, 3.10 and 4.29. Doubts: a lower path may have been missed; a relaxation failed.", "r²SCAN+rVV10": 3.22, "rev-vdW-DF2": 2.92, "PBE0-D3(BJ)": 3.33, "r²SCAN": 3.21}, {"member": "amorphous Ta₂O₅", "note": "In 5 of 5 cells, r²SCAN+rVV10 gives 3.08, 3.14, 2.69, 1.52 and 3.88. Doubts: a cell's value may be too low.", "r²SCAN+rVV10": 3.08, "rev-vdW-DF2": 2.93, "PBE0-D3(BJ)": 3.02, "r²SCAN": 3.07}, {"member": "amorphous Ta₃N₅", "note": "In 5 of 5 cells, r²SCAN+rVV10 gives 5.24, 5.43, 3.82, 4.18 and 4.73. Doubts: a lower path may have been missed; a relaxation failed; a cell's highest top wasn't reached; the film settled round the gas.", "r²SCAN+rVV10": 4.73, "rev-vdW-DF2": 4.6, "PBE0-D3(BJ)": 4.44, "r²SCAN": 4.7}, {"member": "amorphous TiO₂", "note": "In 5 of 5 cells, r²SCAN+rVV10 gives 3.48, 3.24, 2.83, 3.28 and 2.75. Doubts: a lower path may have been missed; a cell's value is only a lower bound; a relaxation failed.", "r²SCAN+rVV10": 3.24, "rev-vdW-DF2": 3.09, "PBE0-D3(BJ)": 3.35, "r²SCAN": 3.25}, {"member": "amorphous TiSi₂O₆", "note": "In 5 of 5 cells, r²SCAN+rVV10 gives 1.57, 1.41, 1.49, 1.76 and 1.48. Doubts: the film settled round the gas.", "r²SCAN+rVV10": 1.49, "rev-vdW-DF2": 1.6, "PBE0-D3(BJ)": 1.64, "r²SCAN": 1.51}, {"member": "amorphous WO₃", "note": "In 3 of 3 cells, r²SCAN+rVV10 gives 0.17, 0.15 and 0.16. Doubts: a cell's value may be too low; the film settled round the gas; a lower path may have been missed.", "r²SCAN+rVV10": 0.16, "PBE0-D3(BJ)": 0.17}, {"member": "amorphous Y₂O₃", "note": "In 5 of 5 cells, r²SCAN+rVV10 gives 2.80, 2.91, 2.43, 2.64 and 3.35. Doubts: a lower path may have been missed; a cell's highest top wasn't reached; a cell's value may be too low; a relaxation failed.", "r²SCAN+rVV10": 2.8, "rev-vdW-DF2": 2.65, "PBE0-D3(BJ)": 2.86, "r²SCAN": 2.82}, {"member": "amorphous Y₂Si₂O₇", "note": "In 5 of 5 cells, r²SCAN+rVV10 gives 3.71, 3.17, 3.16, 2.61 and 2.54. Doubts: a cell's value may be too low; a lower path may have been missed.", "r²SCAN+rVV10": 3.16, "rev-vdW-DF2": 3.0, "PBE0-D3(BJ)": 3.13, "r²SCAN": 3.15}, {"member": "amorphous ZnSnO₃", "note": "In 3 of 5 cells, r²SCAN+rVV10 gives 2.77, 2.20 and 2.54. Doubts: a relaxation failed; a cell's value may be too low; a lower path may have been missed.", "r²SCAN+rVV10": 2.54, "rev-vdW-DF2": 2.53, "PBE0-D3(BJ)": 2.5, "r²SCAN": 2.53}, {"member": "amorphous ZrO₂", "note": "In 5 of 5 cells, r²SCAN+rVV10 gives 3.64, 4.01, 3.96, 4.63 and 4.02. Doubts: a lower path may have been missed; a relaxation failed; a cell's highest top wasn't reached.", "r²SCAN+rVV10": 4.01, "rev-vdW-DF2": 3.84, "PBE0-D3(BJ)": 4.0, "r²SCAN": 4.0}, {"member": "amorphous ZrSiO₄", "note": "In 5 of 5 cells, r²SCAN+rVV10 gives 2.33, 3.08, 3.44, 2.25 and 1.32.", "r²SCAN+rVV10": 2.33, "rev-vdW-DF2": 2.3, "PBE0-D3(BJ)": 2.34, "r²SCAN": 2.31}, {"member": "amorphous Zr₂Al₂O₇", "note": "In 5 of 5 cells, r²SCAN+rVV10 gives 2.85, 4.78, 4.17, 3.94 and 4.31. Doubts: a lower path may have been missed; a cell's value may be too low.", "r²SCAN+rVV10": 4.17, "rev-vdW-DF2": 4.07, "PBE0-D3(BJ)": 4.02, "r²SCAN": 4.16}, {"member": "amorphous silicon oxycarbide with 9% C and no H", "rev-vdW-DF2": 1.34}, {"member": "amorphous sp²-bonded BN", "note": "In 5 of 5 cells, r²SCAN+rVV10 gives 4.62, 1.94, 3.69, 4.74 and 1.76. Doubts: the film settled round the gas; a cell's value may be too low.", "r²SCAN+rVV10": 3.69, "rev-vdW-DF2": 3.59, "PBE0-D3(BJ)": 3.47, "r²SCAN": 3.71}, {"member": "borophosphosilicate glass with three B and two P to 14 Si", "rev-vdW-DF2": 1.23, "PBE0-D3(BJ)": 1.25, "r²SCAN": 1.19}, {"member": "borosilicate glass with four B to 15 Si", "rev-vdW-DF2": 1.29, "r²SCAN": 1.19}, {"member": "densified amorphous SiO₂", "note": "In 5 of 5 cells, r²SCAN+rVV10 gives 2.77, 1.81, 2.17, 2.17 and 2.30.", "r²SCAN+rVV10": 2.17, "rev-vdW-DF2": 2.31, "PBE0-D3(BJ)": 2.16, "r²SCAN": 2.19}, {"member": "fluorosilicate glass (SiOF) with 7% F"}, {"member": "hydrogenated amorphous carbon (a-C:H) with 36% H", "note": "In 5 of 5 cells, r²SCAN+rVV10 gives 2.36, 1.87, 3.30, 1.82 and 2.05.", "r²SCAN+rVV10": 2.05, "rev-vdW-DF2": 2.1, "PBE0-D3(BJ)": 1.97, "r²SCAN": 2.06}, {"member": "hydrogenated amorphous silicon carbide (SiC:H) with 42% H", "note": "In 5 of 5 cells, r²SCAN+rVV10 gives 2.51, 2.04, 1.33, 2.51 and 1.30.", "r²SCAN+rVV10": 2.04, "rev-vdW-DF2": 2.0, "PBE0-D3(BJ)": 1.87, "r²SCAN": 2.03}, {"member": "hydrogenated amorphous silicon carbonitride (SiCN:H) with 21% H", "note": "In 5 of 5 cells, r²SCAN+rVV10 gives 2.57, 4.98, 2.29, 4.58 and 1.00.", "r²SCAN+rVV10": 2.57, "rev-vdW-DF2": 2.6, "PBE0-D3(BJ)": 2.41, "r²SCAN": 2.54}, {"member": "hydrogenated amorphous silicon carbonitride (SiCN:H) with 39% H", "note": "In 5 of 5 cells, r²SCAN+rVV10 gives 0.44, 0.87, 0.71, 0.75 and 1.99.", "r²SCAN+rVV10": 0.75, "rev-vdW-DF2": 0.83, "r²SCAN": 0.76}, {"member": "hydrogenated amorphous silicon nitride (SiN:H) with 20% H", "note": "In 5 of 5 cells, r²SCAN+rVV10 gives 2.42, 4.81, 2.76, 4.37 and 1.89.", "r²SCAN+rVV10": 2.76, "rev-vdW-DF2": 2.58, "PBE0-D3(BJ)": 2.67, "r²SCAN": 2.8}, {"member": "hydrogenated amorphous silicon, with 10% H", "note": "In 5 of 5 cells, r²SCAN+rVV10 gives 5.18, 2.44, 4.43, 1.83 and 4.61.", "r²SCAN+rVV10": 4.43, "rev-vdW-DF2": 4.04, "PBE0-D3(BJ)": 4.09, "r²SCAN": 4.42}, {"member": "organosilicate glass (SiCOH) with CH₂ as a quarter of its bridges", "note": "In 5 of 5 cells, r²SCAN+rVV10 gives 1.36, 0.86, 0.53, 0.77 and 1.35.", "rev-vdW-DF2": 1.02}, {"member": "organosilicate glass (SiCOH) with one methyl group to each Si", "note": "In 5 of 5 cells, r²SCAN+rVV10 gives 0.48, 0.59, 0.42, 0.32 and 0.43. Doubts: a lower path may have been missed; a cell's value may be too low.", "PBE0-D3(BJ)": 0.47, "r²SCAN": 0.47}, {"member": "organosilicate glass (SiCOH) with two methyl groups to three Si", "note": "In 5 of 5 cells, r²SCAN+rVV10 gives 0.80, 0.33, 0.37, 0.18 and 0.55. Doubts: a relaxation failed.", "r²SCAN": 0.36}, {"member": "phosphosilicate glass with one P to eight Si", "rev-vdW-DF2": 1.41, "PBE0-D3(BJ)": 1.31, "r²SCAN": 1.32}, {"member": "porous organosilicate glass (SiCOH) with two methyl groups to three Si", "note": "In 5 of 5 cells, r²SCAN+rVV10 gives 0.08, 0.10, 0.08, 0.08 and 0.08.", "r²SCAN+rVV10": 0.08, "rev-vdW-DF2": 0.09, "PBE0-D3(BJ)": 0.07, "r²SCAN": 0.03}, {"member": "silicon-rich hydrogenated amorphous silicon nitride (SiN:H) with 13% H", "note": "In 5 of 5 cells, r²SCAN+rVV10 gives 7.64, 5.65, 5.05, 5.09 and 3.36.", "r²SCAN+rVV10": 5.09, "rev-vdW-DF2": 4.9, "PBE0-D3(BJ)": 4.92, "r²SCAN": 5.11}]}]}